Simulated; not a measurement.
{"series": "On fluorides and fluorinated surfaces, a metal atom takes 4 CF₃COO in exchange for the surface's halide", "what_changes": "the surface", "about": "These values are gathered from the members' own records, and the series may have further members that aren't given here. A pair of members is compared in the methods that have both. The methods disagree on it if two put it in opposite orders, each by more than any stated margin, and it's otherwise too close to tell if one is within that margin. Signs are counted likewise. A percentage is null where the mean size is within the margin. Agreement between methods doesn't show that they're right.", "quantities": [{"quantity": "the energy to take up the last ligand from its acid, in eV", "methods_and_checks": ["A model of a step in thermal atomic layer etching. Materials and reagents are varied systematically, so this pair needn't be a known or workable etch. Each value is the energy of its equation's right side less the left, so a large positive one is a very unfavourable step. What isn't in square brackets is a gas. Each gas is the one written molecule, though some would condense or form dimers, as those of Al and Ga do strongly. Plane-wave PAW DFT, with no zero-point terms. Learned potentials proposed the structures, r²SCAN+rVV10 converged them, and any other method is a single point on those. RPBE has no dispersion term, so can put a state that dispersion binds, as it does a large adsorbed molecule, far too high. This sort missed our check against the temperatures at which chlorosilanes and TiCl₄ begin to etch fluoride powders, which tests only an order. Over 17 cases, the energy of an atom's whole removal from one flat face in r²SCAN+rVV10 put 28 of 38 like pairs (74%) in the measured order, where the mark was 75% and chance gives 50%. Those cases rest on seven slabs, and no other ligand or sort of surface was tested. With two or more ligands on the atom, one search alone can miss a far lower form. "], "members": [{"member": "HfF₄(100)", "note": "[Hf with 3 CF₃COO] + CF₃COOH → [Hf with 4 CF₃COO] + HF. By a learned potential, the surface with 4 CF₃COO on its Hf atom and 4 F fewer is metastable by about 0.7 eV.", "r²SCAN+rVV10": 0.66, "HSE06-D3(BJ)": 0.9, "rev-vdW-DF2": 0.79, "RPBE": 1.63, "ωB97M-V": 0.57}, {"member": "SnF₄(001)", "note": "[Sn with 3 CF₃COO] + CF₃COOH → [Sn with 4 CF₃COO] + HF. With 4 CF₃COO, the Sn atom has moved 3.2 Å from its site, and is already partly removed. By a learned potential, the surface with 3 CF₃COO on its Sn atom and 3 F fewer is metastable by about 0.4 eV.", "r²SCAN+rVV10": 0.13, "HSE06-D3(BJ)": 0.12, "rev-vdW-DF2": 0.52, "RPBE": 1.26, "ωB97M-V": 0.07}, {"member": "fluorinated monoclinic HfO₂(-111), with 18.3 F per nm²", "note": "[Hf with 3 CF₃COO] + CF₃COOH → [Hf with 4 CF₃COO] + HF. It starts from a rebuilt surface, 1.19 eV below the prepared one in r²SCAN+rVV10, in which the Hf atom has already come out onto the surface, 6.3 Å from its site, and has 6 F as neighbours. An O and an F have also traded sites 8 Å from that atom, which gives 0.2 eV of that gain. With 3 CF₃COO, 1 of the surface's own O has changed site. That state's energy includes this, on which the methods can differ much. With 3 CF₃COO, the Hf atom has moved 5.7 Å from its place in the rebuilt surface. With 4 CF₃COO, 1 of the surface's own O has changed site. That state's energy includes this, on which the methods can differ much. With 4 CF₃COO, the Hf atom has moved 5.6 Å from its place in the rebuilt surface. The whole face can rebuild to a lower form. Its own record lists a doubt.", "r²SCAN+rVV10": -0.54, "rev-vdW-DF2": -0.29, "RPBE": 0.84, "ωB97M-V": -0.63}, {"member": "fluorinated monoclinic ZrO₂(-111), with 18.0 F per nm²", "note": "[Zr with 3 CF₃COO] + CF₃COOH → [Zr with 4 CF₃COO] + HF. It starts from a rebuilt surface, 0.85 eV below the prepared one in r²SCAN+rVV10, in which the Zr atom has already come out onto the surface, 6.4 Å from its site, and has 6 F as neighbours. An O and an F have also traded sites 8 Å from that atom, which gives 0.2 eV of that gain. With 3 CF₃COO, 1 of the surface's own O has changed site. That state's energy includes this, on which the methods can differ much. With 3 CF₃COO, the Zr atom has moved 5.8 Å from its place in the rebuilt surface. With 4 CF₃COO, 1 of the surface's own O has changed site. That state's energy includes this, on which the methods can differ much. With 4 CF₃COO, the Zr atom has moved 5.7 Å from its place in the rebuilt surface. The whole face can rebuild to a lower form. Its own record lists a doubt.", "r²SCAN+rVV10": -0.51, "rev-vdW-DF2": -0.29, "ωB97M-V": -0.59}, {"member": "fluorinated rutile SnO₂(110), with 9.3 F per nm²", "note": "[Sn with 3 CF₃COO] + CF₃COOH → [Sn with 4 CF₃COO] + HF. With 4 CF₃COO, 2 of the surface's own O have changed site. That state's energy includes this, on which the methods can differ much. With 4 CF₃COO, the Sn atom has moved 5.9 Å from its site, and is already partly removed. By a learned potential, the surface with 4 CF₃COO on its Sn atom and 4 F fewer is metastable by about 1.7 eV. Its own record lists a doubt.", "r²SCAN+rVV10": 0.66, "HSE06-D3(BJ)": 0.56, "rev-vdW-DF2": 0.75, "RPBE": 0.69}, {"member": "β-ZrF₄(100)", "note": "[Zr with 3 CF₃COO] + CF₃COOH → [Zr with 4 CF₃COO] + HF. By a learned potential, the surface with 4 CF₃COO on its Zr atom and 4 F fewer is metastable by about 0.6 eV.", "r²SCAN+rVV10": 0.64, "HSE06-D3(BJ)": 0.94, "rev-vdW-DF2": 0.8, "RPBE": 1.65, "ωB97M-V": 0.62}, {"member": "β-ZrF₄(100) with one added ZrF₄ unit", "note": "[Zr with 3 CF₃COO] + CF₃COOH → [Zr with 4 CF₃COO] + HF. It starts from a rebuilt surface, 0.06 eV below the prepared one in r²SCAN+rVV10, in which the Zr atom has 6 F as neighbours. HSE06-D3(BJ), rev-vdW-DF2 and above all RPBE put the prepared surface below the rebuilt one, which shifts their values wherever only one side is rebuilt.", "r²SCAN+rVV10": 0.16, "HSE06-D3(BJ)": 0.27, "rev-vdW-DF2": 0.27, "ωB97M-V": 0.16}]}, {"quantity": "the energy for the atom to leave with its ligands, in eV", "methods_and_checks": ["A model of a step in thermal atomic layer etching. Materials and reagents are varied systematically, so this pair needn't be a known or workable etch. Each value is the energy of its equation's right side less the left, so a large positive one is a very unfavourable step. What isn't in square brackets is a gas. Each gas is the one written molecule, though some would condense or form dimers, as those of Al and Ga do strongly. Plane-wave PAW DFT, with no zero-point terms. Learned potentials proposed the structures, r²SCAN+rVV10 converged them, and any other method is a single point on those. RPBE has no dispersion term, so can put a state that dispersion binds, as it does a large adsorbed molecule, far too high. This sort missed our check against the temperatures at which chlorosilanes and TiCl₄ begin to etch fluoride powders, which tests only an order. Over 17 cases, the energy of an atom's whole removal from one flat face in r²SCAN+rVV10 put 28 of 38 like pairs (74%) in the measured order, where the mark was 75% and chance gives 50%. Those cases rest on seven slabs, and no other ligand or sort of surface was tested. With two or more ligands on the atom, one search alone can miss a far lower form. "], "members": [{"member": "HfF₄(100)", "note": "[Hf with 4 CF₃COO] → [vacancy] + Hf(CF₃COO)₄. By a learned potential, the surface with 4 CF₃COO on its Hf atom and 4 F fewer is metastable by about 0.7 eV.", "r²SCAN+rVV10": 4.82, "HSE06-D3(BJ)": 4.06, "rev-vdW-DF2": 3.44, "RPBE": -0.59, "ωB97M-V": 5.01}, {"member": "SnF₄(001)", "note": "[Sn with 4 CF₃COO] → [vacancy] + Sn(CF₃COO)₄. With 4 CF₃COO, the Sn atom has moved 3.2 Å from its site, and is already partly removed. By a learned potential, the surface with 4 CF₃COO on its Sn atom and 4 F fewer is metastable by about 0.4 eV.", "r²SCAN+rVV10": 3.37, "HSE06-D3(BJ)": 2.78, "rev-vdW-DF2": 2.17, "RPBE": -0.6, "ωB97M-V": 3.3}, {"member": "fluorinated monoclinic HfO₂(-111), with 18.3 F per nm²", "note": "[Hf with 4 CF₃COO] → [vacancy] + Hf(CF₃COO)₄. It starts from a rebuilt surface, 1.19 eV below the prepared one in r²SCAN+rVV10, in which the Hf atom has already come out onto the surface, 6.3 Å from its site, and has 6 F as neighbours. An O and an F have also traded sites 8 Å from that atom, which gives 0.2 eV of that gain. With 4 CF₃COO, 1 of the surface's own O has changed site. That state's energy includes this, on which the methods can differ much. With 4 CF₃COO, the Hf atom has moved 5.6 Å from its place in the rebuilt surface. The whole face can rebuild to a lower form. Its own record lists a doubt.", "r²SCAN+rVV10": 4.98, "HSE06-D3(BJ)": 4.56, "rev-vdW-DF2": 3.77, "RPBE": -0.32, "ωB97M-V": 5.24}, {"member": "fluorinated monoclinic ZrO₂(-111), with 18.0 F per nm²", "note": "[Zr with 4 CF₃COO] → [vacancy] + Zr(CF₃COO)₄. It starts from a rebuilt surface, 0.85 eV below the prepared one in r²SCAN+rVV10, in which the Zr atom has already come out onto the surface, 6.4 Å from its site, and has 6 F as neighbours. An O and an F have also traded sites 8 Å from that atom, which gives 0.2 eV of that gain. With 4 CF₃COO, 1 of the surface's own O has changed site. That state's energy includes this, on which the methods can differ much. With 4 CF₃COO, the Zr atom has moved 5.7 Å from its place in the rebuilt surface. The whole face can rebuild to a lower form. Its own record lists a doubt.", "r²SCAN+rVV10": 4.84, "HSE06-D3(BJ)": 4.56, "rev-vdW-DF2": 3.77, "ωB97M-V": 5.15}, {"member": "fluorinated rutile SnO₂(110), with 9.3 F per nm²", "note": "[Sn with 4 CF₃COO] → [vacancy] + Sn(CF₃COO)₄. With 4 CF₃COO, 2 of the surface's own O have changed site. That state's energy includes this, on which the methods can differ much. With 4 CF₃COO, the Sn atom has moved 5.9 Å from its site, and is already partly removed. By a learned potential, the surface with 4 CF₃COO on its Sn atom and 4 F fewer is metastable by about 1.7 eV. Its own record lists a doubt.", "r²SCAN+rVV10": 4.09, "HSE06-D3(BJ)": 3.97, "rev-vdW-DF2": 3.0, "RPBE": 0.36, "ωB97M-V": 4.34}, {"member": "β-ZrF₄(100)", "note": "[Zr with 4 CF₃COO] → [vacancy] + Zr(CF₃COO)₄. By a learned potential, the surface with 4 CF₃COO on its Zr atom and 4 F fewer is metastable by about 0.6 eV.", "r²SCAN+rVV10": 4.55, "HSE06-D3(BJ)": 3.82, "rev-vdW-DF2": 3.24, "RPBE": -0.81, "ωB97M-V": 4.69}, {"member": "β-ZrF₄(100) with one added ZrF₄ unit", "note": "[Zr with 4 CF₃COO] → [vacancy] + Zr(CF₃COO)₄. It starts from a rebuilt surface, 0.06 eV below the prepared one in r²SCAN+rVV10, in which the Zr atom has 6 F as neighbours. HSE06-D3(BJ), rev-vdW-DF2 and above all RPBE put the prepared surface below the rebuilt one, which shifts their values wherever only one side is rebuilt.", "r²SCAN+rVV10": 3.66, "HSE06-D3(BJ)": 3.13, "rev-vdW-DF2": 2.76, "RPBE": -0.27, "ωB97M-V": 3.79}]}, {"quantity": "the energy of the whole removal from this site, in eV", "methods_and_checks": ["A model of a step in thermal atomic layer etching. Materials and reagents are varied systematically, so this pair needn't be a known or workable etch. Each value is the energy of its equation's right side less the left, so a large positive one is a very unfavourable step. What isn't in square brackets is a gas. Each gas is the one written molecule, though some would condense or form dimers, as those of Al and Ga do strongly. Plane-wave PAW DFT, with no zero-point terms. Learned potentials proposed the structures, r²SCAN+rVV10 converged them, and any other method is a single point on those. RPBE has no dispersion term, so can put a state that dispersion binds, as it does a large adsorbed molecule, far too high. This sort missed our check against the temperatures at which chlorosilanes and TiCl₄ begin to etch fluoride powders, which tests only an order. Over 17 cases, the energy of an atom's whole removal from one flat face in r²SCAN+rVV10 put 28 of 38 like pairs (74%) in the measured order, where the mark was 75% and chance gives 50%. Those cases rest on seven slabs, and no other ligand or sort of surface was tested. With two or more ligands on the atom, one search alone can miss a far lower form. "], "members": [{"member": "HfF₄(100)", "note": "[surface] + 4 CF₃COOH → [vacancy] + Hf(CF₃COO)₄ + 4 HF.", "r²SCAN+rVV10": 4.27, "HSE06-D3(BJ)": 3.98, "rev-vdW-DF2": 3.61, "RPBE": 2.54, "ωB97M-V": 4.21}, {"member": "SnF₄(001)", "note": "[surface] + 4 CF₃COOH → [vacancy] + Sn(CF₃COO)₄ + 4 HF.", "r²SCAN+rVV10": 4.22, "HSE06-D3(BJ)": 3.95, "rev-vdW-DF2": 3.1, "RPBE": 2.07, "ωB97M-V": 4.11}, {"member": "fluorinated monoclinic HfO₂(-111), with 18.3 F per nm²", "note": "[surface] + 4 CF₃COOH → [vacancy] + Hf(CF₃COO)₄ + 4 HF. It starts from a rebuilt surface, 1.19 eV below the prepared one in r²SCAN+rVV10, in which the Hf atom has already come out onto the surface, 6.3 Å from its site, and has 6 F as neighbours. An O and an F have also traded sites 8 Å from that atom, which gives 0.2 eV of that gain. The whole face can rebuild to a lower form. Its own record lists a doubt.", "r²SCAN+rVV10": 3.4, "HSE06-D3(BJ)": 3.34, "rev-vdW-DF2": 3.11, "RPBE": 2.76, "ωB97M-V": 3.39}, {"member": "fluorinated monoclinic ZrO₂(-111), with 18.0 F per nm²", "note": "[surface] + 4 CF₃COOH → [vacancy] + Zr(CF₃COO)₄ + 4 HF. It starts from a rebuilt surface, 0.85 eV below the prepared one in r²SCAN+rVV10, in which the Zr atom has already come out onto the surface, 6.4 Å from its site, and has 6 F as neighbours. An O and an F have also traded sites 8 Å from that atom, which gives 0.2 eV of that gain. The whole face can rebuild to a lower form. Its own record lists a doubt.", "r²SCAN+rVV10": 3.41, "HSE06-D3(BJ)": 3.35, "rev-vdW-DF2": 3.12, "RPBE": 2.74, "ωB97M-V": 3.42}, {"member": "fluorinated rutile SnO₂(110), with 9.3 F per nm²", "note": "[surface] + 4 CF₃COOH → [vacancy] + Sn(CF₃COO)₄ + 4 HF. Its own record lists a doubt.", "r²SCAN+rVV10": 5.61, "HSE06-D3(BJ)": 5.64, "rev-vdW-DF2": 4.52, "RPBE": 3.27, "ωB97M-V": 5.8}, {"member": "β-ZrF₄(100)", "note": "[surface] + 4 CF₃COOH → [vacancy] + Zr(CF₃COO)₄ + 4 HF.", "r²SCAN+rVV10": 4.2, "HSE06-D3(BJ)": 3.99, "rev-vdW-DF2": 3.59, "RPBE": 2.5, "ωB97M-V": 4.21}, {"member": "β-ZrF₄(100) with one added ZrF₄ unit", "note": "[surface] + 4 CF₃COOH → [vacancy] + Zr(CF₃COO)₄ + 4 HF. It starts from a rebuilt surface, 0.06 eV below the prepared one in r²SCAN+rVV10, in which the Zr atom has 6 F as neighbours. HSE06-D3(BJ), rev-vdW-DF2 and above all RPBE put the prepared surface below the rebuilt one, which shifts their values wherever only one side is rebuilt.", "r²SCAN+rVV10": 2.85, "HSE06-D3(BJ)": 2.43, "rev-vdW-DF2": 2.24, "ωB97M-V": 2.84}]}, {"quantity": "the energy of the whole removal from the bulk crystal, in eV", "methods_and_checks": ["A model of a step in thermal atomic layer etching. Materials and reagents are varied systematically, so this pair needn't be a known or workable etch. Each value is the energy of its equation's right side less the left, so a large positive one is a very unfavourable step. What isn't in square brackets is a gas. Each gas is the one written molecule, though some would condense or form dimers, as those of Al and Ga do strongly. Plane-wave PAW DFT, with no zero-point terms. Learned potentials proposed the structures, r²SCAN+rVV10 converged them, and any other method is a single point on those. RPBE has no dispersion term, so can put a state that dispersion binds, as it does a large adsorbed molecule, far too high. This sort missed our check against the temperatures at which chlorosilanes and TiCl₄ begin to etch fluoride powders, which tests only an order. Over 17 cases, the energy of an atom's whole removal from one flat face in r²SCAN+rVV10 put 28 of 38 like pairs (74%) in the measured order, where the mark was 75% and chance gives 50%. Those cases rest on seven slabs, and no other ligand or sort of surface was tested. With two or more ligands on the atom, one search alone can miss a far lower form. "], "members": [{"member": "HfF₄(100)", "note": "[Hf's share of the crystal] + 4 CF₃COOH → Hf(CF₃COO)₄ + 4 HF. It doesn't depend on the face.", "r²SCAN+rVV10": 3.35, "HSE06-D3(BJ)": 3.13, "rev-vdW-DF2": 2.89, "RPBE": 2.22, "ωB97M-V": 3.3}, {"member": "SnF₄(001)", "note": "[Sn's share of the crystal] + 4 CF₃COOH → Sn(CF₃COO)₄ + 4 HF. It doesn't depend on the face.", "r²SCAN+rVV10": 1.79, "HSE06-D3(BJ)": 1.65, "rev-vdW-DF2": 1.29, "RPBE": 0.9, "ωB97M-V": 1.77}, {"member": "β-ZrF₄(100)", "note": "[Zr's share of the crystal] + 4 CF₃COOH → Zr(CF₃COO)₄ + 4 HF. It doesn't depend on the face.", "r²SCAN+rVV10": 3.34, "HSE06-D3(BJ)": 3.18, "rev-vdW-DF2": 2.91, "RPBE": 2.23, "ωB97M-V": 3.34}, {"member": "β-ZrF₄(100) with one added ZrF₄ unit", "note": "[Zr's share of the crystal] + 4 CF₃COOH → Zr(CF₃COO)₄ + 4 HF. It doesn't depend on the face.", "r²SCAN+rVV10": 3.34, "HSE06-D3(BJ)": 3.18, "rev-vdW-DF2": 2.91, "RPBE": 2.23, "ωB97M-V": 3.34}], "agreement": {"margin": 0.03, "all methods but RPBE": {"on_each_member's_sign": {"agree": 4, "disagree": 0}, "on_each_pair's_order": {"agree": 3, "disagree": 0, "too_close_to_tell": 3}}, "all methods": {"on_each_member's_sign": {"agree": 4, "disagree": 0}, "on_each_pair's_order": {"agree": 3, "disagree": 0, "too_close_to_tell": 3}}, "HSE06-D3(BJ) against r²SCAN+rVV10": {"on_each_member's_sign": {"agree": 4, "disagree": 0}, "on_each_pair's_order": {"agree": 3, "disagree": 0, "too_close_to_tell": 3}, "mean_difference": -0.17, "mean_absolute_difference_as_percent_of_the_mean_size": 5.8, "mean_absolute_difference_in_changes_between_members_as_percent_of_their_mean_size": 5.1}, "rev-vdW-DF2 against r²SCAN+rVV10": {"on_each_member's_sign": {"agree": 4, "disagree": 0}, "on_each_pair's_order": {"agree": 3, "disagree": 0, "too_close_to_tell": 3}, "mean_difference": -0.455, "mean_absolute_difference_as_percent_of_the_mean_size": 15.4, "mean_absolute_difference_in_changes_between_members_as_percent_of_their_mean_size": 5.1}, "ωB97M-V against r²SCAN+rVV10": {"on_each_member's_sign": {"agree": 4, "disagree": 0}, "on_each_pair's_order": {"agree": 3, "disagree": 0, "too_close_to_tell": 3}, "mean_difference": -0.0175, "mean_absolute_difference_as_percent_of_the_mean_size": 0.6, "mean_absolute_difference_in_changes_between_members_as_percent_of_their_mean_size": 3.6}, "RPBE against r²SCAN+rVV10": {"on_each_member's_sign": {"agree": 4, "disagree": 0}, "on_each_pair's_order": {"agree": 3, "disagree": 0, "too_close_to_tell": 3}, "mean_difference": -1.06, "mean_absolute_difference_as_percent_of_the_mean_size": 35.9, "mean_absolute_difference_in_changes_between_members_as_percent_of_their_mean_size": 15.4}}}]}